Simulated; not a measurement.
{"film": "organosilicate glass (SiCOH) with two methyl groups to three Si", "guest": "K", "charge": "+1", "method": "Plane-wave PAW DFT in our DFT code, at Γ, in fixed periodic cells with one added atom of the guest. Many starts were proposed by a learned potential, and r²SCAN found every structure here, with a cutoff of 330 eV, coarse grids and a held total spin. Energies are single points at those structures, with a free spin and the program's search for lower electronic states, in r²SCAN, r²SCAN+rVV10 and PBEsol at 570 eV, and in HSE06 and DD-PBE0 at 510 eV. (The cutoffs are smooth, and the program's warnings quote their upper ends, 10% higher.) Another method may prefer another site, spin or path than r²SCAN's. DD-PBE0 is PBE0 with 1/ε∞ of exact exchange, here 0.48. A full shell with a wide gap was tested for a magnetic state only in r²SCAN. There is no spin–orbit coupling, and no thermal or zero-point term. A cell's highest filled and lowest empty Kohn–Sham levels are given where they lie at the guest, shifted for its images, which can put them outside the gap.", "cells": "The film is modelled by 5 periodic cells, with no surface, which were chosen from 12 for a low energy and a wide gap. Each was built from chosen groups, with no dangling bond, by Wooten, Winer and Weaire's bond switching on our own rough springs, at a chosen 1.45 g/cm³, so its chemistry is assumed, and a deposited film has more defects. The learned potential PET-MAD-S 1.6 then relaxed each, with or without a brief anneal, and kept whichever of 50 or more local disturbances lowered it, and r²SCAN+rVV10 relaxed it to zero stress. This record uses 4 of them.", "check_against_measurements": "This film and charge haven't been checked. In the method's main check, which it missed, singly charged ions' barriers in SiO₂ and As₂Se₃ were about a quarter too low. Six looser comparisons were from 56% too low to 31% too high, and four disputed or doubtful measurements were missed by factors of 2 to 9.", "known_errors": "Cells' barriers scatter by a median 21% of their mean. A missed chain leaves a barrier too high, and a missed site too low. Searched twice as hard from another seed, 11 barriers under 2.8 eV moved by a mean of 7% (37% at worst). Higher ones are usually too high: 11 moved by a mean of 12% (39% at worst), mostly downwards. The RPA, at r²SCAN's structures, differed from 113 full shells' barriers by a mean of 4%, and VASP's r²SCAN from 14 barriers by 1%. In cells four times as large, 9 barriers at charge +1 moved by a mean of 1.4%, and 3 other saddles weren't found again. Real films have rarer and deeper traps, and other defects, than a few small cells do.", "film_alone": {"atoms_in_a_cell": {"Si": 27, "C": 18, "O": 45, "H": 54}, "density_g_per_cm3": 1.6, "r²SCAN_permittivity_at_Γ_as_a_median_of_three_cells": {"static": 3.08, "optical": 2.09}, "gap_at_Γ_eV": {"r²SCAN": 6.3, "r²SCAN+rVV10": 6.16, "PBEsol": 5.66, "HSE06": 7.13, "DD-PBE0": 9.95}}, "definitions": "A cell's barrier is the highest top on the lowest chain of hops found that takes the guest from its lowest site to a site at least 10 Å away, and counts from the lowest site. The search, in r²SCAN, pulled the guest from the low sites in many directions, ran elastic bands between some of them, converged the saddles that mattered, and relaxed to both sides of each. The other methods were run only at the first site and r²SCAN's one or two highest tops, so they can miss their own highest. It's that atom's own barrier, with no field and no other defect. The charge is the whole cell's, and the barrier has no correction for its images. The film's strain energy is that of its atoms as they stand, with the guest taken away, over the untouched film. Its lasting change compares the last site with the first, each emptied and relaxed. Two of the film's atoms count as bonded up to 0.33 Å over their covalent radii's sum, unless both are Si, Ge, B or P and they share two or more N, O or C neighbours. A bond is listed as broken or made only if their distance also changes by over 0.5 Å, and a metal's contacts with metals, Si or Ge aren't listed.", "this_charge's_mean_energy_over_the_stablest_at_mid-gap_eV": {"r²SCAN": 0.0, "HSE06": 0.0}, "mean_barrier_eV": {"r²SCAN": 0.85, "r²SCAN+rVV10": 0.87, "PBEsol": 0.83, "HSE06": 0.86, "DD-PBE0": 0.85}, "methods_spread_percent_of_r²SCAN's": 5, "methods_agree_on_the_cells'_order": true, "rates": {"about": "log₁₀ of the rate a second of such a move, from each method's mean barrier, with an assumed prefactor of 10¹³ a second, no field, and the film and the charge unchanged. An error of 0.2 eV is 1.5 powers of ten at 400 °C.", "100 °C": {"r²SCAN": 1.5, "r²SCAN+rVV10": 1.2, "PBEsol": 1.8, "HSE06": 1.4, "DD-PBE0": 1.5, "r²SCAN's_slowest_and_fastest_cells": [0.4, 3.2]}, "400 °C": {"r²SCAN": 6.6, "r²SCAN+rVV10": 6.5, "PBEsol": 6.8, "HSE06": 6.6, "DD-PBE0": 6.6, "r²SCAN's_slowest_and_fastest_cells": [6.0, 7.6]}}, "by_cell": {"cell 1": {"search": "101 pulls and 5 bands met 48 sites and 16 converged saddles, in 4,382 force calls, of which the last 3,684 gained little or nothing.", "barrier_eV": {"r²SCAN": 0.93, "r²SCAN+rVV10": 0.96, "PBEsol": 0.84, "HSE06": 0.91, "DD-PBE0": 0.9, "RPA on r²SCAN's orbitals, at Γ only, with a screening cutoff of 400 eV": 0.93}, "r²SCAN": {"lowest_site": {"film's_bonds_changed": "none", "neighbours_Å": "H 2.67, O 2.72, H 2.79, O 2.91, O 2.94, O 2.96, O 2.96, O 3.22", "guest's_Bader_charge_e": 0.9, "cell's_moment_μB": 0, "film's_strain_energy_eV": 0.36, "atoms_within_3.6_Å_of_the_guest_xyz": "H -0.02 1.55 2.17; O -1.57 -1.39 -1.74; H 2.51 0.09 1.21; O 2.53 0.20 -1.42; O 0.93 -1.61 -2.28; O -2.20 1.90 -0.54; O 0.16 2.89 -0.63; O 0.11 -1.82 2.66; H 1.71 0.43 2.76; C 2.38 -0.25 2.24; H -1.75 1.31 2.53; O -3.36 -0.40 -0.16; C -0.86 1.88 2.79; O 1.85 -2.80 0.96; Si -0.55 -1.90 -2.92; Si 1.71 -1.98 2.38"}, "highest_top": {"distance_from_the_lowest_site_Å": 2.5, "film's_bonds_changed_since_then": "none", "neighbours_Å": "H 2.46, H 2.47, H 2.61, O 2.67, O 2.74, O 2.79", "guest's_Bader_charge_e": 0.89, "cell's_moment_μB": 0, "film's_strain_energy_eV": 0.57, "atoms_within_3.6_Å_of_the_guest_xyz": "H 1.29 -2.09 0.08; H 0.50 -1.73 1.68; H -2.54 -0.50 0.28; O 1.43 1.00 -2.02; O -0.96 2.32 1.12; O -1.11 1.42 -2.12; C 1.19 -2.37 1.13; H -2.18 -0.33 2.02; C -2.75 0.09 1.18; Si 0.33 2.19 -2.26; O 0.48 3.14 -0.95; Si -2.55 1.92 0.98; O 1.34 -1.50 -2.80; H 0.56 1.26 3.19; H 2.17 -2.23 1.60; Si 2.27 -0.18 -2.76"}, "hops": [{"top_eV": 0.12, "neighbours_at_the_top_Å": "H 2.70, O 2.75, O 2.83, H 2.90, O 2.91, H 2.92, O 2.94, O 3.03", "next_site_eV": 0.0, "neighbours_there_Å": "H 2.65, O 2.73, H 2.84, O 2.89, O 2.94, O 2.97, O 2.97, O 3.25", "guest_moves_Å": 0.0, "film's_largest_move_Å": 1.8}, {"top_eV": 0.93, "neighbours_at_the_top_Å": "H 2.46, H 2.47, H 2.61, O 2.67, O 2.74, O 2.79", "next_site_eV": 0.35, "neighbours_there_Å": "H 2.71, O 2.75, O 2.77, H 2.82, O 2.88, H 2.91, O 2.91, O 3.00", "guest_moves_Å": 4.4, "film's_largest_move_Å": 1.2, "lesser_sites_passed": 1}, {"top_eV": 0.75, "neighbours_at_the_top_Å": "O 2.49, H 2.59, O 2.70, O 2.92, O 2.99", "next_site_eV": 0.64, "neighbours_there_Å": "O 2.60, H 2.65, H 2.73, O 2.76, H 2.83, H 2.92, O 2.94, O 3.18", "guest_moves_Å": 2.9, "film's_largest_move_Å": 0.6}, {"top_eV": 0.85, "neighbours_at_the_top_Å": "H 2.59, H 2.64, H 2.79, H 2.90, H 2.93, O 3.27", "next_site_eV": 0.54, "neighbours_there_Å": "O 2.68, O 2.81, O 2.86, H 2.90, H 2.91, H 2.93", "guest_moves_Å": 3.7, "film's_largest_move_Å": 1.0, "lesser_sites_passed": 1}], "film's_bonds_changed_at_the_end": "none", "lasting_change_in_the_film_eV": 0.0}}, "cell 2": {"search": "96 pulls and 2 bands met 44 sites and 16 converged saddles, in 5,022 force calls, of which the last 3,661 gained little or nothing.", "barrier_eV": {"r²SCAN": 0.88, "r²SCAN+rVV10": 0.87, "PBEsol": 0.86, "HSE06": 0.94, "DD-PBE0": 0.95}, "r²SCAN": {"lowest_site": {"film's_bonds_changed": "none", "neighbours_Å": "H 2.73, O 2.90, O 2.95", "guest's_Bader_charge_e": 0.93, "cell's_moment_μB": 0, "film's_strain_energy_eV": 0.24, "atoms_within_3.6_Å_of_the_guest_xyz": "H 0.34 2.58 0.81; O -0.46 -0.51 2.82; O 2.35 -1.70 0.57; O -1.72 1.64 2.30; O 1.14 0.75 -3.02; O -3.07 1.30 0.09; O 2.96 -0.45 -1.62; C 1.07 3.00 1.50; H 2.85 0.39 2.15"}, "highest_top": {"distance_from_the_lowest_site_Å": 7.2, "film's_bonds_changed_since_then": "none", "neighbours_Å": "H 2.60, H 2.62, O 2.65, H 2.84, H 2.87", "guest's_Bader_charge_e": 0.91, "cell's_moment_μB": 0, "film's_strain_energy_eV": 0.4, "atoms_within_3.6_Å_of_the_guest_xyz": "H -2.00 -1.13 1.22; H -2.17 -1.37 -0.56; O 0.72 0.45 -2.51; H 1.66 2.29 -0.19; H 2.74 0.86 -0.09; C -2.30 -1.81 0.43; C 2.46 1.74 -0.69; H 2.38 -1.85 0.81; H 1.13 -2.17 2.05; H -2.11 1.83 1.59; O -1.85 0.12 -2.83; Si 2.09 1.36 -2.46; H -3.18 1.50 0.20; Si -0.40 -0.28 -3.49; O -0.15 -3.57 -0.32"}, "hops": [{"top_eV": 0.33, "top_is": "a site with next to no barrier beside it", "neighbours_at_the_top_Å": "O 2.69, O 2.87, H 2.91, O 2.91", "next_site_eV": 0.0, "neighbours_there_Å": "H 2.71, O 2.90, O 2.94, O 3.29", "guest_moves_Å": 0.0, "film's_largest_move_Å": 1.8, "lesser_sites_passed": 1}, {"top_eV": 0.69, "neighbours_at_the_top_Å": "H 2.62, H 2.62, H 2.67, H 2.80, O 2.91, H 2.92, H 2.93, O 3.04", "next_site_eV": 0.36, "neighbours_there_Å": "H 2.69, O 2.77, O 2.81, O 2.83, H 2.84, H 2.86, O 3.04", "guest_moves_Å": 5.4, "film's_largest_move_Å": 1.1}, {"top_eV": 0.88, "neighbours_at_the_top_Å": "H 2.60, H 2.62, O 2.65, H 2.84, H 2.87", "next_site_eV": 0.35, "neighbours_there_Å": "O 2.65, O 2.69, H 2.70, O 2.73, H 2.79, H 2.87, H 2.90, O 3.08", "guest_moves_Å": 4.9, "film's_largest_move_Å": 1.1}, {"top_eV": 0.62, "neighbours_at_the_top_Å": "O 2.60, O 2.63, O 2.68, H 2.73, O 2.90", "next_site_eV": 0.0, "neighbours_there_Å": "H 2.71, O 2.90, O 2.94, O 3.29", "guest_moves_Å": 6.8, "film's_largest_move_Å": 0.5}], "film's_bonds_changed_at_the_end": "none", "lasting_change_in_the_film_eV": 0.0}}, "cell 3": {"search": "180 pulls and 9 bands met 85 sites and 22 converged saddles, in 8,977 force calls, of which the last 3,740 gained little or nothing.", "barrier_eV": {"r²SCAN": 0.72, "r²SCAN+rVV10": 0.76, "PBEsol": 0.75, "HSE06": 0.7, "DD-PBE0": 0.68}, "r²SCAN": {"lowest_site": {"film's_bonds_changed": "none", "neighbours_Å": "H 2.73, O 2.74, O 2.90, O 2.96, O 2.98, O 2.98, O 3.13", "guest's_Bader_charge_e": 0.91, "cell's_moment_μB": 0, "film's_strain_energy_eV": 0.35, "atoms_within_3.6_Å_of_the_guest_xyz": "H 0.32 1.58 -2.21; O 0.21 -1.29 2.41; O -2.55 0.42 -1.31; O -1.43 2.37 1.03; O 0.69 -2.86 0.47; O 2.13 2.08 0.00; H 2.60 -0.56 1.62; O 2.76 0.06 -1.46; C -0.47 1.44 -2.94; O -1.42 0.63 2.93; H -0.36 0.46 -3.40; Si 3.31 0.97 -0.21; H -3.02 -0.67 1.59; H -2.86 -2.05 0.48; Si -2.16 1.71 -2.26; Si 0.43 -2.89 2.08"}, "highest_top": {"distance_from_the_lowest_site_Å": 7.3, "film's_bonds_changed_since_then": "none", "neighbours_Å": "H 2.52, O 2.72, O 2.90, O 3.13, O 3.28", "guest's_Bader_charge_e": 0.92, "cell's_moment_μB": 0, "film's_strain_energy_eV": 0.32, "atoms_within_3.6_Å_of_the_guest_xyz": "H -1.94 -1.51 0.57; O 1.34 2.24 -0.77; O -1.78 -0.05 -2.29; H -2.43 -0.39 1.89; O 0.38 -1.35 -2.80; C -2.33 -1.43 1.58; O 0.40 1.24 -3.01; Si 0.42 2.56 -2.08; Si -0.50 -0.08 -3.30; O -1.06 2.81 -1.50; H 1.63 1.85 2.29; H -1.65 -1.95 2.27"}, "hops": [{"top_eV": 0.53, "neighbours_at_the_top_Å": "O 2.54, O 2.67, O 2.77, O 2.81, H 2.81, O 2.90, O 3.05", "next_site_eV": 0.27, "neighbours_there_Å": "O 2.66, O 2.68, O 2.71, O 2.82, O 3.28", "guest_moves_Å": 3.7, "film's_largest_move_Å": 1.4}, {"top_eV": 0.66, "neighbours_at_the_top_Å": "H 2.71, O 2.73, O 2.86, O 2.92", "next_site_eV": 0.41, "neighbours_there_Å": "H 2.64, H 2.68, O 2.75, H 2.77, H 2.81, O 2.82, O 2.88, O 2.89, O 3.10, O 3.18", "guest_moves_Å": 4.2, "film's_largest_move_Å": 1.5, "lesser_sites_passed": 2}, {"top_eV": 0.72, "neighbours_at_the_top_Å": "H 2.52, O 2.64, H 2.70, H 2.80, H 2.82, O 2.92", "next_site_eV": 0.24, "neighbours_there_Å": "H 2.82, O 2.84, O 2.87, O 2.88, H 2.88, O 2.92, O 3.27", "guest_moves_Å": 3.8, "film's_largest_move_Å": 3.3, "lesser_sites_passed": 1}, {"top_eV": 0.72, "neighbours_at_the_top_Å": "H 2.52, O 2.72, O 2.90, O 3.13, O 3.28", "next_site_eV": 0.62, "neighbours_there_Å": "O 2.77, H 2.84, H 2.90, H 2.91, H 2.93, O 2.99, O 3.06, O 3.29", "guest_moves_Å": 6.7, "film's_largest_move_Å": 1.4, "lesser_sites_passed": 2}], "film's_bonds_changed_at_the_end": "none", "lasting_change_in_the_film_eV": 0.06}}, "cell 4": {"search": "137 pulls and 5 bands met 49 sites and 9 converged saddles, in 5,233 force calls, of which the last 3,672 gained little or nothing.", "barrier_eV": {"r²SCAN": 0.88, "r²SCAN+rVV10": 0.91, "PBEsol": 0.87, "HSE06": 0.87, "DD-PBE0": 0.89}, "r²SCAN": {"lowest_site": {"film's_bonds_changed": "none", "neighbours_Å": "O 2.78, O 2.78, O 2.86, O 2.89, O 2.93", "guest's_Bader_charge_e": 0.91, "cell's_moment_μB": 0, "film's_strain_energy_eV": 0.24, "atoms_within_3.6_Å_of_the_guest_xyz": "O 0.40 -0.33 -2.73; O 1.79 1.48 1.53; O -1.26 2.57 0.13; O -1.23 -2.03 -1.65; O -0.96 -2.64 0.83; H -2.90 -0.03 0.65; H 2.94 -1.14 0.23; H -3.31 0.56 -0.97; C -3.42 0.76 0.09; Si -0.53 -1.65 -3.08; Si -1.80 -3.02 -0.53"}, "highest_top": {"distance_from_the_lowest_site_Å": 9.5, "film's_bonds_changed_since_then": "none", "neighbours_Å": "H 2.61, O 2.72, H 2.90, O 3.16", "guest's_Bader_charge_e": 0.93, "cell's_moment_μB": 0, "film's_strain_energy_eV": 0.31, "atoms_within_3.6_Å_of_the_guest_xyz": "H 2.00 -0.31 -1.65; O -0.29 -1.98 -1.85; H 2.76 0.80 -0.44; H -1.12 -2.64 1.16; C 2.92 -0.03 -1.13; H 0.97 2.46 -1.69; O -0.52 0.24 -3.11; H -0.77 2.81 -1.44; H -0.71 0.45 3.28; H 0.41 -3.38 0.61; C -0.68 -3.41 0.52; C 0.05 2.81 -2.17; Si -0.12 -1.32 -3.33"}, "hops": [{"top_eV": 0.17, "neighbours_at_the_top_Å": "O 2.66, O 2.71, H 2.82, O 3.00, O 3.23", "next_site_eV": 0.04, "neighbours_there_Å": "O 2.75, O 2.76, O 2.89, O 3.00, O 3.03", "guest_moves_Å": 1.7, "film's_largest_move_Å": 1.7}, {"top_eV": 0.79, "top_is": "the highest point of a pull or a band, as no saddle converged", "neighbours_at_the_top_Å": "O 2.66, O 2.69, H 2.70, H 2.71, H 2.76, H 2.79, O 2.93", "next_site_eV": 0.68, "neighbours_there_Å": "O 2.72, O 2.76, H 2.82, H 2.87, O 2.88, H 2.90, O 3.16", "guest_moves_Å": 4.5, "film's_largest_move_Å": 2.1}, {"top_eV": 0.85, "neighbours_at_the_top_Å": "H 2.62, H 2.75, O 2.88, O 2.89, H 2.92", "next_site_eV": 0.73, "neighbours_there_Å": "H 2.61, O 2.71, O 2.73, H 2.82, H 2.92, O 3.18", "guest_moves_Å": 3.2, "film's_largest_move_Å": 1.5, "lesser_sites_passed": 1}, {"top_eV": 0.88, "neighbours_at_the_top_Å": "H 2.61, O 2.72, H 2.90, O 3.16", "next_site_eV": 0.78, "neighbours_there_Å": "H 2.66, O 2.78, H 2.83, O 2.92, H 2.94, O 3.19", "guest_moves_Å": 2.8, "film's_largest_move_Å": 0.8}], "film's_bonds_changed_at_the_end": "none", "lasting_change_in_the_film_eV": 0.0}}}, "run_times": ["further relaxations at one charge, in r²SCAN at the searches' cutoff, in our DFT code, 4 runs (145 atoms): 659 to 906 s each on 8 vCPUs (AMD EPYC, Intel Xeon).", "a stretch of the search for hops, in r²SCAN at the searches' cutoff, in our DFT code, 11 runs (145 atoms): 3 to 7,791 s each on 8 vCPUs (AMD EPYC, Intel Xeon).", "single points in r²SCAN, with the search for lower states, in our DFT code, 13 runs (144 to 145 atoms): 104 to 340 s each on 8 vCPUs (AMD EPYC, Intel Xeon).", "single points in r²SCAN, then r²SCAN+rVV10, then PBEsol, with the search for lower states, in our DFT code, 12 runs (145 atoms): 78 to 218 s each on 8 vCPUs (AMD EPYC, Intel Xeon).", "single points in HSE06, then DD-PBE0, with the search for lower states, in our DFT code, 12 runs (145 atoms): 14 to 28 s each on one H200.", "relaxations of the film with the guest taken out, in r²SCAN at the searches' cutoff, in our DFT code, 4 runs (144 atoms): 207 to 437 s each on 4 vCPUs (AMD EPYC, Intel Xeon).", "single point with r²SCAN, then the RPA, in our DFT code, 3 runs (145 atoms): 49 to 51 s each on one H200."]}